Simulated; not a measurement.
{"subject": "Diffusion of Zr along the Σ9 (114)[1-10] symmetric tilt boundary of Cu (fcc)", "series": ["Solutes and the host's own atoms diffusing along the Σ9 (114)[1-10] symmetric tilt boundary of Cu (fcc), in which the moving element changes", "Diffusion of Zr along grain boundaries of Cu (fcc), in which the boundary changes", "Diffusion of Zr along the Σ9 (114)[1-10] symmetric tilt boundary of metals, in which the host changes"], "method": "Plane-wave PAW r²SCAN, at a cutoff of 450 eV, with no spin–orbit coupling, zero-point energy, tunnelling or entropy. The periodic cell has 216 sites and one defect, 10.1 Å from its images. Its size is fixed, as are the atoms at its second boundary, 11.5 Å away. The perfect crystal's cell has 108 sites, and meshes that are about as dense. A learned potential proposed the defect's forms and the hops between them, some of several atoms at once, within about 4.5 Å of the boundary. An optimiser of ours then relaxed on r²SCAN's forces the forms that might be lowest, and the forms and saddles of the lowest routes, aiming at 0.03 eV/Å, on 4 k-points and with a Gaussian smearing of 0.25 eV. Those runs had no spin. It passed by those of the host's hops that the potential, corrected by the case's DFT results, put about 0.3 eV or more under their route's top. Hops in which atoms pass from site to site in a ring round the cell were left out. Each relaxed hop was traced from end to end, in steps that move no atom by more than about 1 Å, so a short one may have no points but its ends and its top. No frequencies were calculated. Each energy is a single point on 24 k-points, with a search for lower electronic states, extrapolated from a smearing of 0.15 eV. There the program solves a few k-points and interpolates to the rest, and the search's trials take a coarser mesh. The other methods are such single points on r²SCAN's deciding structures, on 24 k-points, scaled to their own volume of Cu: PBEsol (360 eV, lengths × 0.9964) and RPBE (360 eV, lengths × 1.0269). Lengths, charges and moments are r²SCAN's. A route is a chain of hops that carries Zr on without end, at least partly along the named direction, and its migration barrier is its highest point over that defect's lowest form. A guest and its vacancy or extra atom travel together, within about half the cell's width, so routes on which they part are left out. Each activation energy counts from the lowest state in its own cell, so where the boundary binds the mover it can have a higher one than the crystal and still carry more. An activation energy adds the cost of forming that defect from the lowest state of Zr in the same cell, with the host's atoms taken from or given to the perfect crystal.", "known_errors": "In random cases without a gap, a second search, twice as hard and on another potential, changed the easiest direction's value by 0.03 eV on average (2% of the mean value), and by over 0.1 eV in 4 of 32, and the other direction's by 0.02 eV on average (1% of the mean value), and by over 0.1 eV in 3 of 32. In tests, mostly of metals' grain boundaries, a new search in a cell of about twice the area changed the easiest direction's value by 0.15 eV on average (8% of the mean value), and by over 0.1 eV in 7 of 12, and the other direction's by 0.13 eV on average (6% of the mean value), and by over 0.1 eV in 3 of 11. One ordered boundary or interface at 0 K isn't a real one, which is more disordered and has many routes.", "lab_check": "This sort missed its lab check, of activation energies in metals. Differences between guests in one metal were off by 0.41 eV, or 148% of their measured size. Differences between metals' self-diffusion were off by 0.50 eV, or 54% of their measured size. Most guests' measurements are of the triple product, which includes segregation, and were compared with the route's top over the guest in the perfect crystal. The median of three of our higher-energy boundaries stood for a polycrystal. Each was taken in its easiest direction, though a real polycrystal needs the harder ones too.", "clean_boundary": {"method": "r²SCAN", "crystal": "fcc", "sigma": 9, "disorientation_deg": 38.94, "energy_J_m2": 0.664, "excess_volume_A": 0.12, "work_of_separation_J_m2": 3.12, "roomiest_hole_radius_A": 1.9, "roomiest_hole_radius_in_the_bulk_A": 1.79, "repeat_in_coincidence_cells": 1, "found_by": "A search of 12,279 trials on interatomic potentials, ranked by the learned PET-MAD, varied the grains' slide, the boundary's number of atoms and its repeat, at the crystal's composition. r²SCAN relaxed the lowest candidates, and this is the lowest of those that ended soundly, or the simplest that ties with it."}, "doubts": ["Some of these results are doubtful; see the notes after them."], "in_the_perfect_crystal": [{"defect": "Zr on a site", "searched": {"PET-MAD": {"starts": 5, "forms": 1}, "r²SCAN": {"forms": 1}}, "forms": [{"form": "A", "Zr": {"neighbours_A": {"Cu": [2.63, 2.63, 2.63, 2.63, 2.63, 2.63, 2.63, 2.63, 2.63, 2.63, 2.64, 2.64]}, "next_atom_beyond_those_A": 3.56, "Voronoi_volume_A3": 12.9, "from_the_nearest_Cu_site_A": 0.0, "Bader_charge_e": 1.51}, "over_the_lowest_form_eV": {"r²SCAN": 0.0}}], "lowest_form_over_the_lowest_state_of_Zr_here_eV": {"r²SCAN": 0.0, "PBEsol": 0.0, "RPBE": 0.0}}, {"defect": "Zr in place of Cu, with one Cu vacancy", "searched": {"PET-MAD": {"starts": 20, "forms": 6, "paths": 9}, "r²SCAN": {"forms": 2, "paths": 2}}, "forms": [{"form": "A", "Zr": {"neighbours_A": {"Cu": [2.57, 2.57, 2.57, 2.57, 2.64, 2.64, 2.74, 2.74, 2.74, 2.74, 2.83]}, "next_atom_beyond_those_A": 3.25, "Voronoi_volume_A3": 14.6, "from_the_nearest_Cu_site_A": 0.35, "Bader_charge_e": 1.55}, "emptiest_Cu_site_before_it_was_emptied": {"neighbours_A": {"Cu": [2.53, 2.53, 2.53, 2.53, 2.53, 2.53, 2.53, 2.53, 2.53, 2.53, 2.53, 2.53]}, "next_atom_beyond_those_A": 3.58, "Voronoi_volume_A3": 11.4}, "nearest_atom_to_that_site_now_A": 2.18, "Zr_to_that_A": 2.18, "over_the_lowest_form_eV": {"r²SCAN": 0.0}}, {"form": "B", "Zr": {"neighbours_A": {"Cu": [2.62, 2.63, 2.63, 2.63, 2.63, 2.63, 2.63, 2.64, 2.64, 2.64, 2.65, 2.65]}, "next_atom_beyond_those_A": 3.54, "Voronoi_volume_A3": 12.9, "from_the_nearest_Cu_site_A": 0.03, "Bader_charge_e": 1.51}, "emptiest_Cu_site_before_it_was_emptied": {"neighbours_A": {"Cu": [2.53, 2.53, 2.53, 2.53, 2.53, 2.53, 2.53, 2.53, 2.53, 2.53, 2.53, 2.53]}, "next_atom_beyond_those_A": 3.58, "Voronoi_volume_A3": 11.4}, "nearest_atom_to_that_site_now_A": 2.42, "Zr_to_that_A": 4.36, "over_the_lowest_form_eV": {"r²SCAN": 0.24}}], "lowest_form_over_the_lowest_state_of_Zr_here_eV": {"r²SCAN": 0.86, "PBEsol": 0.96, "RPBE": 0.81}, "main_hops": [{"hop": 1, "between_forms": ["A", "A"], "atoms_that_move_A": [["Zr", 1.84]], "Zr_at_the_top": {"neighbours_A": {"Cu": [2.49, 2.49, 2.5, 2.5, 2.8, 2.81, 2.81, 2.81]}, "next_atom_beyond_those_A": 3.27, "Voronoi_volume_A3": 15.7, "Bader_charge_e": 1.59}, "top_over_its_two_ends_eV": {"r²SCAN": [0.28, 0.28]}, "top_over_the_lowest_form_eV": {"r²SCAN": 0.28}}, {"hop": 2, "between_forms": ["A", "B"], "atoms_that_move_A": [["Cu", 2.4]], "Cu_at_the_top": {"neighbours_A": {"Cu": [2.33, 2.34, 2.35, 2.35]}, "next_atom_beyond_those_A": 2.7, "Voronoi_volume_A3": 14.4, "Bader_charge_e": -0.0}, "top_over_its_two_ends_eV": {"r²SCAN": [0.7, 0.45]}, "top_over_the_lowest_form_eV": {"r²SCAN": 0.7}}], "lowest_route_in_any_direction": {"hops_in_a_repeat": 7, "repeat_A": 2.53, "highest_hop": 2, "migration_barrier_eV": {"r²SCAN": 0.7, "PBEsol": 0.71, "RPBE": 0.58}}}, {"defect": "Zr as an interstitial, or on a site beside an interstitial Cu atom", "not_calculated": "The learned potential put this defect's forms, and any routes that it found, over 1 eV above another's."}], "at_the_boundary": [{"defect": "Zr on a site", "searched": {"PET-MAD": {"starts": 27, "forms": 11}, "r²SCAN": {"forms": 1}}, "forms": [{"form": "A", "Zr": {"height_A": 1.96, "neighbours_A": {"Cu": [2.64, 2.64, 2.71, 2.72, 2.74, 2.75, 2.75, 2.78, 2.78, 2.78, 2.78, 2.78, 2.78]}, "next_atom_beyond_those_A": 3.6, "Voronoi_volume_A3": 14.2, "from_the_nearest_Cu_site_A": 0.06, "Bader_charge_e": 1.59}, "over_the_lowest_form_eV": {"r²SCAN": 0.0}}], "lowest_form_over_the_lowest_state_of_Zr_here_eV": {"r²SCAN": 0.0, "PBEsol": 0.0, "RPBE": 0.0}}, {"defect": "Zr in place of Cu, with one Cu vacancy", "searched": {"PET-MAD": {"starts": 275, "forms": 236, "paths": 375}, "r²SCAN": {"forms": 22, "paths": 14, "further_tops_looked_at": 5}}, "forms": [{"form": "A", "Zr": {"height_A": 1.94, "neighbours_A": {"Cu": [2.64, 2.65, 2.73, 2.74, 2.75, 2.77, 2.77, 2.77, 2.77, 2.77, 2.78, 2.78, 2.79]}, "next_atom_beyond_those_A": 3.57, "Voronoi_volume_A3": 14.3, "from_the_nearest_Cu_site_A": 0.07, "Bader_charge_e": 1.59}, "emptiest_Cu_site_before_it_was_emptied": {"height_A": 0.6, "neighbours_A": {"Cu": [2.43, 2.43, 2.44, 2.46, 2.47, 2.47, 2.53, 2.53, 2.53, 2.53, 2.74]}, "next_atom_beyond_those_A": 3.39, "Voronoi_volume_A3": 11.6}, "nearest_atom_to_that_site_now_A": 2.29, "Zr_to_that_A": 4.94, "over_the_lowest_form_eV": {"r²SCAN": 0.0}}, {"form": "B", "Zr": {"height_A": 1.96, "neighbours_A": {"Cu": [2.68, 2.69, 2.7, 2.71, 2.72, 2.73, 2.75, 2.9, 2.91, 2.92, 2.94, 2.95, 3.26, 3.28, 3.29]}, "next_atom_beyond_those_A": 3.95, "Voronoi_volume_A3": 16.5, "from_the_nearest_Cu_site_A": 0.45, "Bader_charge_e": 1.64}, "emptiest_Cu_site_before_it_was_emptied": {"height_A": 2.01, "neighbours_A": {"Cu": [2.53, 2.53, 2.62, 2.64, 2.65, 2.65, 2.65, 2.65, 2.66, 2.66, 2.68, 2.68, 2.74]}, "next_atom_beyond_those_A": 3.64, "Voronoi_volume_A3": 12.6}, "nearest_atom_to_that_site_now_A": 2.08, "Zr_to_that_A": 2.08, "over_the_lowest_form_eV": {"r²SCAN": 0.01}}, {"form": "C", "Zr": {"height_A": 1.95, "neighbours_A": {"Cu": [2.63, 2.65, 2.72, 2.72, 2.72, 2.76, 2.78, 2.78, 2.78, 2.78, 2.79, 2.8, 2.8]}, "next_atom_beyond_those_A": 3.56, "Voronoi_volume_A3": 14.3, "from_the_nearest_Cu_site_A": 0.09, "Bader_charge_e": 1.59}, "emptiest_Cu_site_before_it_was_emptied": {"height_A": 0.6, "neighbours_A": {"Cu": [2.43, 2.43, 2.44, 2.46, 2.47, 2.47, 2.53, 2.53, 2.53, 2.53, 2.74]}, "next_atom_beyond_those_A": 3.39, "Voronoi_volume_A3": 11.6}, "nearest_atom_to_that_site_now_A": 2.25, "Zr_to_that_A": 6.15, "over_the_lowest_form_eV": {"r²SCAN": 0.05}}, {"form": "D", "Zr": {"height_A": 1.99, "neighbours_A": {"Cu": [2.63, 2.64, 2.7, 2.73, 2.73, 2.74, 2.75, 2.76, 2.76, 2.76, 2.78, 2.78, 2.78]}, "next_atom_beyond_those_A": 3.56, "Voronoi_volume_A3": 14.1, "from_the_nearest_Cu_site_A": 0.05, "Bader_charge_e": 1.57}, "emptiest_Cu_site_before_it_was_emptied": {"height_A": 0.6, "neighbours_A": {"Cu": [2.43, 2.43, 2.44, 2.46, 2.47, 2.47, 2.53, 2.53, 2.53, 2.53, 2.74]}, "next_atom_beyond_those_A": 3.39, "Voronoi_volume_A3": 11.6}, "nearest_atom_to_that_site_now_A": 2.34, "Zr_to_that_A": 3.72, "over_the_lowest_form_eV": {"r²SCAN": 0.15}}, {"form": "E", "Zr": {"height_A": 0.04, "neighbours_A": {"Cu": [2.57, 2.57, 2.6, 2.6, 2.61, 2.62, 2.66, 2.7, 2.72, 2.74, 2.76, 2.76]}, "next_atom_beyond_those_A": 3.35, "Voronoi_volume_A3": 13.3, "from_the_nearest_Cu_site_A": 0.03, "Bader_charge_e": 1.51}, "emptiest_Cu_site_before_it_was_emptied": {"height_A": 2.15, "neighbours_A": {"Cu": [2.44, 2.44, 2.45, 2.49, 2.49, 2.51, 2.51, 2.53, 2.53, 2.53, 2.53]}, "next_atom_beyond_those_A": 3.38, "Voronoi_volume_A3": 11.5}, "nearest_atom_to_that_site_now_A": 2.18, "Zr_to_that_A": 4.36, "over_the_lowest_form_eV": {"r²SCAN": 0.96}}, {"form": "F", "Zr": {"height_A": 0.88, "neighbours_A": {"Cu": [2.53, 2.56, 2.59, 2.6, 2.64, 2.65, 2.68, 2.68, 2.72, 2.84, 2.89]}, "next_atom_beyond_those_A": 3.25, "Voronoi_volume_A3": 14.4, "from_the_nearest_Cu_site_A": 0.24, "Bader_charge_e": 1.55}, "emptiest_Cu_site_before_it_was_emptied": {"height_A": 0.04, "neighbours_A": {"Cu": [2.43, 2.43, 2.47, 2.47, 2.53, 2.53, 2.53, 2.53, 2.62, 2.62, 2.65, 2.65]}, "next_atom_beyond_those_A": 3.39, "Voronoi_volume_A3": 11.5}, "nearest_atom_to_that_site_now_A": 2.31, "Zr_to_that_A": 2.38, "over_the_lowest_form_eV": {"r²SCAN": 0.96}}, {"form": "G", "Zr": {"height_A": 0.1, "neighbours_A": {"Cu": [2.51, 2.55, 2.56, 2.59, 2.61, 2.65, 2.67, 2.7, 2.73, 2.91, 2.93, 2.96]}, "next_atom_beyond_those_A": 3.3, "Voronoi_volume_A3": 14.3, "from_the_nearest_Cu_site_A": 0.37, "Bader_charge_e": 1.53}, "emptiest_Cu_site_before_it_was_emptied": {"height_A": 1.02, "neighbours_A": {"Cu": [2.43, 2.43, 2.44, 2.5, 2.5, 2.53, 2.53, 2.62, 2.62, 2.65, 2.65, 2.68]}, "next_atom_beyond_those_A": 3.46, "Voronoi_volume_A3": 11.6}, "nearest_atom_to_that_site_now_A": 2.27, "Zr_to_that_A": 2.27, "over_the_lowest_form_eV": {"r²SCAN": 0.97}}, {"form": "H", "Zr": {"height_A": 0.12, "neighbours_A": {"Cu": [2.54, 2.54, 2.6, 2.61, 2.61, 2.61, 2.67, 2.67, 2.73, 2.73, 2.76, 2.77]}, "next_atom_beyond_those_A": 3.31, "Voronoi_volume_A3": 13.2, "from_the_nearest_Cu_site_A": 0.08, "Bader_charge_e": 1.5}, "emptiest_Cu_site_before_it_was_emptied": {"height_A": 1.02, "neighbours_A": {"Cu": [2.43, 2.43, 2.44, 2.5, 2.5, 2.53, 2.53, 2.62, 2.62, 2.65, 2.65, 2.68]}, "next_atom_beyond_those_A": 3.46, "Voronoi_volume_A3": 11.6}, "nearest_atom_to_that_site_now_A": 2.33, "Zr_to_that_A": 4.45, "over_the_lowest_form_eV": {"r²SCAN": 1.08}}], "lowest_form_over_the_lowest_state_of_Zr_here_eV": {"r²SCAN": 0.8, "PBEsol": 0.9, "RPBE": 0.7}, "main_hops": [{"hop": 1, "between_forms": ["B", "B"], "atoms_that_move_A": [["Zr", 1.64]], "Zr_at_the_top": {"height_A": 1.91, "neighbours_A": {"Cu": [2.6, 2.62, 2.64, 2.64, 2.88, 2.88, 2.89, 2.89, 2.89, 2.9]}, "next_atom_beyond_those_A": 3.36, "Voronoi_volume_A3": 17.3, "Bader_charge_e": 1.65}, "top_over_its_two_ends_eV": {"r²SCAN": [0.17, 0.17]}, "top_over_the_lowest_form_eV": {"r²SCAN": 0.18}}, {"hop": 2, "between_forms": ["D", "one that isn't listed"], "atoms_that_move_A": [["Cu", 2.31]], "Cu_at_the_top": {"height_A": 0.81, "neighbours_A": {"Cu": [2.35, 2.38, 2.39, 2.45, 2.46, 2.63, 2.66], "Zr": [2.92]}, "next_atom_beyond_those_A": 3.15, "Voronoi_volume_A3": 14.3, "Bader_charge_e": -0.03}, "top_over_the_lowest_form_eV": {"r²SCAN": 0.38}}, {"hop": 3, "between_forms": ["D", "B"], "atoms_that_move_A": [["Cu", 2.69]], "Cu_at_the_top": {"height_A": 0.96, "neighbours_A": {"Cu": [2.39, 2.39, 2.47, 2.48, 2.5, 2.75, 2.79, 2.89, 2.95], "Zr": [2.7]}, "next_atom_beyond_those_A": 3.38, "Voronoi_volume_A3": 14.7, "Bader_charge_e": -0.1}, "top_over_its_two_ends_eV": {"r²SCAN": [0.28, 0.42]}, "top_over_the_lowest_form_eV": {"r²SCAN": 0.43}}, {"hop": 4, "between_forms": ["G", "F"], "atoms_that_move_A": [["Zr", 2.03]], "Zr_at_the_top": {"height_A": 0.51, "neighbours_A": {"Cu": [2.45, 2.5, 2.52, 2.57, 2.65, 2.74, 2.77, 2.8, 3.04, 3.06]}, "next_atom_beyond_those_A": 3.17, "Voronoi_volume_A3": 15.5, "Bader_charge_e": 1.57}, "top_over_its_two_ends_eV": {"r²SCAN": [0.29, 0.31]}, "top_over_the_lowest_form_eV": {"r²SCAN": 1.27}}, {"hop": 5, "between_forms": ["E", "one that isn't listed"], "atoms_that_move_A": [["Cu", 2.25]], "Cu_at_the_top": {"height_A": 1.47, "neighbours_A": {"Cu": [2.27, 2.37, 2.39, 2.56, 2.59, 2.63, 2.75]}, "next_atom_beyond_those_A": 2.92, "Voronoi_volume_A3": 14.0, "Bader_charge_e": 0.11}, "top_over_the_lowest_form_eV": {"r²SCAN": 1.39}}, {"hop": 6, "between_forms": ["G", "H"], "atoms_that_move_A": [["Cu", 2.39]], "Cu_at_the_top": {"height_A": 0.86, "neighbours_A": {"Cu": [2.31, 2.37, 2.37, 2.5, 2.6, 2.65, 2.74, 2.86]}, "next_atom_beyond_those_A": 3.01, "Voronoi_volume_A3": 14.5, "Bader_charge_e": 0.01}, "top_over_its_two_ends_eV": {"r²SCAN": [0.43, 0.32]}, "top_over_the_lowest_form_eV": {"r²SCAN": 1.41}}, {"hop": 7, "between_forms": ["E", "H"], "atoms_that_move_A": [["Cu", 2.19]], "Cu_at_the_top": {"height_A": 1.54, "neighbours_A": {"Cu": [2.38, 2.39, 2.4, 2.41, 2.49, 2.53, 2.75, 2.78, 2.79]}, "next_atom_beyond_those_A": 3.19, "Voronoi_volume_A3": 14.0, "Bader_charge_e": 0.07}, "top_over_its_two_ends_eV": {"r²SCAN": [0.46, 0.33]}, "top_over_the_lowest_form_eV": {"r²SCAN": 1.41}}], "lowest_route_along_[1-10]": {"hops_in_a_repeat": 5, "repeat_A": {"[1-10]": 2.53, "[22-1]": 0.0}, "highest_hop": 3, "migration_barrier_eV": {"r²SCAN": 0.43, "PBEsol": 0.47, "RPBE": 0.38}}, "lowest_route_along_[22-1]": {"hops_in_a_repeat": 34, "repeat_A": {"[1-10]": 2.53, "[22-1]": 10.73}, "highest_hop": 7, "migration_barrier_eV": {"r²SCAN": 1.41, "PBEsol": 1.41, "RPBE": 1.18}}}, {"defect": "Zr as an interstitial, or on a site beside an interstitial Cu atom", "searched": {"PET-MAD": {"starts": 182, "forms": 87, "paths": 484}, "r²SCAN": {"forms": 21, "paths": 7, "further_tops_looked_at": 16}}, "forms": [{"form": "A", "Zr": {"height_A": 1.83, "neighbours_A": {"Cu": [2.65, 2.75, 2.75, 2.77, 2.8, 2.81, 2.85, 2.88, 2.93, 2.94, 2.94, 2.95, 2.96, 2.99, 3.03]}, "next_atom_beyond_those_A": 3.44, "Voronoi_volume_A3": 15.5, "from_the_nearest_Cu_site_A": 0.19, "Bader_charge_e": 1.66}, "Cu_atom_farthest_off_a_site": {"height_A": 0.63, "neighbours_A": {"Cu": [2.19, 2.27, 2.27, 2.43, 2.44, 2.53, 2.53, 2.57, 2.72], "Zr": [2.75]}, "next_atom_beyond_those_A": 3.05, "Voronoi_volume_A3": 11.1, "from_the_nearest_Cu_site_A": 1.39}, "Zr_to_that_A": 2.75, "host_atoms_well_off_their_sites": 6, "over_the_lowest_form_eV": {"r²SCAN": 0.0}}, {"form": "B", "Zr": {"height_A": 1.81, "neighbours_A": {"Cu": [2.64, 2.72, 2.74, 2.78, 2.79, 2.84, 2.89, 2.9, 2.91, 2.92, 2.94, 2.96, 2.98, 2.99, 3.17]}, "next_atom_beyond_those_A": 3.49, "Voronoi_volume_A3": 15.6, "from_the_nearest_Cu_site_A": 0.21, "Bader_charge_e": 1.65}, "Cu_atom_farthest_off_a_site": {"height_A": 0.65, "neighbours_A": {"Cu": [2.19, 2.24, 2.31, 2.39, 2.41, 2.44, 2.53, 2.64]}, "next_atom_beyond_those_A": 2.84, "Voronoi_volume_A3": 11.2, "from_the_nearest_Cu_site_A": 1.37}, "Zr_to_that_A": 2.84, "host_atoms_well_off_their_sites": 6, "over_the_lowest_form_eV": {"r²SCAN": 0.04}}, {"form": "C", "Zr": {"height_A": 1.9, "neighbours_A": {"Cu": [2.64, 2.71, 2.71, 2.72, 2.76, 2.76, 2.82, 2.83, 2.84, 2.87, 2.89, 2.91, 2.93, 3.08, 3.27]}, "next_atom_beyond_those_A": 3.44, "Voronoi_volume_A3": 15.0, "from_the_nearest_Cu_site_A": 0.13, "Bader_charge_e": 1.64}, "Cu_atom_farthest_off_a_site": {"height_A": 1.28, "neighbours_A": {"Cu": [2.25, 2.27, 2.33, 2.33, 2.34, 2.4, 2.43, 2.57, 2.58]}, "next_atom_beyond_those_A": 3.19, "Voronoi_volume_A3": 10.9, "from_the_nearest_Cu_site_A": 1.42}, "Zr_to_that_A": 5.0, "host_atoms_well_off_their_sites": 3, "over_the_lowest_form_eV": {"r²SCAN": 0.2}}, {"form": "D", "Zr": {"height_A": 0.92, "neighbours_A": {"Cu": [2.56, 2.59, 2.6, 2.61, 2.63, 2.72, 2.75, 2.76, 2.81, 2.81, 2.84, 2.96, 3.11]}, "next_atom_beyond_those_A": 3.26, "Voronoi_volume_A3": 14.1, "from_the_nearest_Cu_site_A": 0.27, "Bader_charge_e": 1.58}, "Cu_atom_farthest_off_a_site": {"height_A": 0.45, "neighbours_A": {"Cu": [2.22, 2.23, 2.34, 2.35, 2.35, 2.5, 2.54, 2.64, 2.71]}, "next_atom_beyond_those_A": 2.83, "Voronoi_volume_A3": 11.2, "from_the_nearest_Cu_site_A": 1.22}, "Zr_to_that_A": 3.11, "host_atoms_well_off_their_sites": 3, "over_the_lowest_form_eV": {"r²SCAN": 0.75}}, {"form": "E", "Zr": {"height_A": 2.03, "neighbours_A": {"Cu": [2.5, 2.51, 2.58, 2.62, 2.66, 2.82, 2.85, 2.89, 2.94, 2.97, 3.0, 3.02]}, "next_atom_beyond_those_A": 3.31, "Voronoi_volume_A3": 15.1, "from_the_nearest_Cu_site_A": 1.23, "Bader_charge_e": 1.61}, "Cu_atom_farthest_off_a_site": {"height_A": 1.1, "neighbours_A": {"Cu": [2.2, 2.25, 2.35, 2.4, 2.45, 2.52, 2.53], "Zr": [2.5]}, "next_atom_beyond_those_A": 2.85, "Voronoi_volume_A3": 11.5, "from_the_nearest_Cu_site_A": 1.36}, "Zr_to_that_A": 2.5, "host_atoms_well_off_their_sites": 4, "over_the_lowest_form_eV": {"r²SCAN": 0.8}}, {"form": "F", "Zr": {"height_A": 1.32, "neighbours_A": {"Cu": [2.55, 2.62, 2.66, 2.67, 2.69, 2.69, 2.7, 2.72, 2.72, 2.77, 2.78, 2.8, 2.81]}, "next_atom_beyond_those_A": 3.29, "Voronoi_volume_A3": 13.7, "from_the_nearest_Cu_site_A": 0.27, "Bader_charge_e": 1.57}, "Cu_atom_farthest_off_a_site": {"height_A": 1.52, "neighbours_A": {"Cu": [2.21, 2.21, 2.27, 2.4, 2.41, 2.51, 2.51, 2.6]}, "next_atom_beyond_those_A": 2.81, "Voronoi_volume_A3": 10.9, "from_the_nearest_Cu_site_A": 1.12}, "Zr_to_that_A": 4.32, "host_atoms_well_off_their_sites": 3, "over_the_lowest_form_eV": {"r²SCAN": 1.0}}], "lowest_form_over_the_lowest_state_of_Zr_here_eV": {"r²SCAN": 1.52, "PBEsol": 1.63, "RPBE": 1.38}, "main_hops": [{"hop": 1, "between_forms": ["E", "C"], "atoms_that_move_A": [["Cu", 1.63], ["Cu", 1.43], ["Cu", 1.31], ["Zr", 1.26], ["Cu", 0.85]], "Zr_at_the_top": {"height_A": 2.03, "neighbours_A": {"Cu": [2.5, 2.51, 2.58, 2.62, 2.66, 2.83, 2.84, 2.89, 2.94, 2.96, 3.0, 3.02]}, "next_atom_beyond_those_A": 3.32, "Voronoi_volume_A3": 15.1, "Bader_charge_e": 1.61}, "top_over_its_two_ends_eV": {"r²SCAN": [0.0, 0.6]}, "top_over_the_lowest_form_eV": {"r²SCAN": 0.8}}, {"hop": 2, "between_forms": ["one that isn't listed", "one that isn't listed"], "atoms_that_move_A": [["Cu", 2.88], ["Zr", 2.69]], "Zr_at_the_top": {"height_A": 1.44, "neighbours_A": {"Cu": [2.47, 2.54, 2.67, 2.68, 2.73, 2.81, 2.85, 2.94, 3.0, 3.06, 3.07, 3.09]}, "next_atom_beyond_those_A": 3.37, "Voronoi_volume_A3": 16.1, "Bader_charge_e": 1.61}, "top_over_the_lowest_form_eV": {"r²SCAN": 2.22}}, {"hop": 3, "between_forms": ["D", "F"], "atoms_that_move_A": [["Cu", 3.13], ["Zr", 2.36], ["Cu", 1.28]], "Zr_at_the_top": {"height_A": 0.07, "neighbours_A": {"Cu": [2.51, 2.63, 2.66, 2.7, 2.73, 2.81, 2.85, 2.87, 2.98, 3.11, 3.18]}, "next_atom_beyond_those_A": 3.26, "Voronoi_volume_A3": 16.4, "Bader_charge_e": 1.61}, "top": "A saddle that converged only to 0.04 eV/Å.", "top_over_its_two_ends_eV": {"r²SCAN": [1.54, 1.29]}, "top_over_the_lowest_form_eV": {"r²SCAN": 2.29}}], "lowest_route_along_[1-10]": {"hops_in_a_repeat": 4, "repeat_A": {"[1-10]": 2.53, "[22-1]": 0.0}, "highest_hop": 1}, "lowest_route_along_[22-1]": {"hops_in_a_repeat": 14, "repeat_A": {"[1-10]": 2.53, "[22-1]": 10.73}, "highest_hop": 3, "migration_barrier_eV": {"r²SCAN": 2.29, "PBEsol": 2.4, "RPBE": 2.04}}}], "result": {"in the perfect crystal": {"carried_in_r²SCAN_by": "Zr in place of Cu, with one Cu vacancy", "activation_energy_eV": {"r²SCAN": 1.56, "PBEsol": 1.67, "RPBE": 1.38}}, "along [1-10]": {"carried_in_r²SCAN_by": "Zr in place of Cu, with one Cu vacancy", "activation_energy_eV": {"r²SCAN": 1.23, "PBEsol": 1.37, "RPBE": 1.07}}, "along [22-1]": {"carried_in_r²SCAN_by": "Zr in place of Cu, with one Cu vacancy", "activation_energy_eV": {"r²SCAN": 2.22, "PBEsol": 2.31, "RPBE": 1.88}}, "segregation_energy_eV_negative_if_bound": {"r²SCAN": -0.95, "PBEsol": -0.94, "RPBE": -0.77}, "easiest_top_over_the_lowest_state_in_the_perfect_crystal_eV": {"r²SCAN": 0.28, "PBEsol": 0.43, "RPBE": 0.31}, "easiest_direction_less_the_perfect_crystal_eV": {"r²SCAN": -0.32, "PBEsol": -0.31, "RPBE": -0.31}, "agreement": "The methods agree on the sign. In r²SCAN, PBEsol and RPBE the activation energy is lower along the boundary. They span 0.01 eV, or 3% of the largest.", "with_the_segregation_energy_counted": {"about": "That difference plus the segregation energy is the change in the activation energy of the flux of Zr, while it's dilute and in equilibrium with the perfect crystal. A strongly bound one soon fills its sites, and then gains less.", "easiest_direction_less_the_perfect_crystal_eV": {"r²SCAN": -1.27, "PBEsol": -1.24, "RPBE": -1.08}, "agreement": "The methods agree on the sign. In r²SCAN, PBEsol and RPBE that flux has a lower activation energy along the boundary. They span 0.19 eV, or 15% of the largest."}, "log10_rates": {"about": "The common logarithm of (kT/h) exp(−E/kT), per second, with that activation energy as E. The prefactor is assumed, and entropies and correlation are left out, so it may be off by a few powers of ten.", "at_100_C": {"easiest direction": {"r²SCAN": -3.7, "PBEsol": -5.6, "RPBE": -1.6, "spread": 4.0}, "perfect crystal": {"r²SCAN": -8.2, "PBEsol": -9.7, "RPBE": -5.7, "spread": 4.0}}, "at_400_C": {"easiest direction": {"r²SCAN": 3.9, "PBEsol": 2.9, "RPBE": 5.1, "spread": 2.2}, "perfect crystal": {"r²SCAN": 1.5, "PBEsol": 0.6, "RPBE": 2.8, "spread": 2.2}}}}, "structures": {"of": "Zr in place of Cu, with one Cu vacancy, at the boundary, relaxed in r²SCAN", "cell_A": [[10.1135, 0.0, 0.0], [5.0567, 10.727, 0.0], [0.0, 0.0, 22.9923]], "boundary_at_z_A": 11.5, "symbols": "Cu Cu Cu Cu Cu Cu Cu Cu Cu Cu Cu Cu Cu Cu Cu Cu Cu Cu Cu Cu Cu Cu Cu Cu Cu Cu Cu Cu Cu Cu Cu Cu Cu Cu Cu Cu Cu Cu Cu Cu Cu Cu Cu Cu Cu Cu Cu Cu Cu Cu Cu Cu Cu Cu Cu Cu Cu Cu Cu Cu Cu Cu Cu Cu Cu Cu Cu Cu Cu Cu Cu Cu Cu Cu Cu Cu Cu Cu Cu Cu Cu Cu Cu Cu Cu Cu Cu Cu Cu Cu Cu Cu Cu Cu Cu Cu Cu Cu Cu Cu Cu Cu Cu Cu Cu Cu Cu Cu Cu Cu Cu Cu Cu Cu Cu Cu Cu Cu Cu Cu Cu Cu Cu Cu Cu Cu Cu Cu Cu Cu Cu Cu Cu Cu Cu Cu Cu Cu Cu Cu Cu Cu Cu Cu Cu Cu Cu Cu Cu Cu Cu Cu Cu Cu Cu Cu Cu Cu Cu Cu Cu Cu Cu Cu Cu Cu Cu Cu Cu Cu Cu Cu Cu Cu Cu Cu Cu Cu Cu Cu Cu Cu Cu Cu Cu Cu Cu Cu Cu Cu Cu Cu Cu Cu Cu Cu Cu Cu Cu Cu Cu Cu Cu Cu Cu Cu Cu Cu Cu Cu Cu Cu Cu Cu Zr", "lowest_form_A": [[0.63, 7.99, 0.04], [0.63, 4.64, 0.6], [0.63, 0.58, 1.02], [1.9, 6.6, 1.58], [0.63, 1.24, 21.41], [1.9, 5.94, 21.98], [1.9, 10.0, 22.39], [1.9, 2.62, 22.96], [3.16, 7.99, 0.04], [3.16, 4.64, 0.6], [3.16, 0.58, 1.02], [4.42, 6.6, 1.58], [3.16, 1.24, 21.41], [4.42, 5.94, 21.98], [4.42, 10.0, 22.39], [4.42, 2.62, 22.96], [5.69, 7.99, 0.04], [5.69, 4.64, 0.6], [5.69, 0.58, 1.02], [6.95, 6.6, 1.58], [5.69, 1.24, 21.41], [6.95, 5.94, 21.98], [6.95, 10.0, 22.39], [6.95, 2.62, 22.96], [8.22, 7.99, 0.04], [8.22, 4.64, 0.6], [8.22, 0.58, 1.02], [9.48, 6.6, 1.58], [8.22, 1.24, 21.41], [9.48, 5.94, 21.98], [9.48, 10.0, 22.39], [9.48, 2.62, 22.96], [1.9, 9.21, 2.01], [0.63, 2.74, 2.14], [0.63, 5.03, 3.02], [1.89, 0.84, 3.16], [0.63, 7.46, 3.58], [1.89, 3.26, 4.22], [0.63, 9.76, 4.3], [1.9, 5.72, 5.03], [0.63, 1.41, 5.24], [1.9, 8.03, 5.74], [0.63, 3.94, 6.25], [1.88, 10.36, 6.44], [0.62, 6.3, 7.15], [1.9, 2.06, 7.27], [0.61, 8.64, 7.87], [1.91, 4.42, 8.34], [0.62, 0.28, 8.44], [0.64, 2.54, 9.38], [1.86, 9.59, 9.95], [0.64, 4.64, 10.58], [0.65, 0.62, 10.86], [0.64, 8.24, 11.58], [1.92, 2.6, 11.6], [1.92, 6.1, 12.17], [1.87, 10.31, 12.52], [0.65, 4.11, 13.08], [0.65, 1.53, 13.58], [1.9, 8.03, 13.69], [1.91, 5.7, 14.56], [0.64, 9.93, 14.67], [1.91, 3.28, 15.1], [0.63, 7.47, 15.73], [1.9, 0.98, 15.84], [0.63, 5.0, 16.55], [1.9, 9.32, 16.75], [0.64, 2.69, 17.26], [1.9, 6.77, 17.75], [0.63, 0.38, 17.96], [1.9, 4.4, 18.69], [0.63, 8.63, 18.77], [1.9, 2.11, 19.42], [0.63, 6.2, 19.84], [1.9, 10.4, 19.97], [1.9, 8.11, 20.85], [0.63, 3.85, 20.98], [4.42, 9.21, 2.01], [3.16, 2.74, 2.14], [3.16, 5.03, 3.02], [4.42, 0.83, 3.16], [3.16, 7.46, 3.57], [4.42, 3.26, 4.22], [3.16, 9.76, 4.3], [4.44, 5.71, 5.02], [3.16, 1.41, 5.24], [4.44, 8.03, 5.72], [3.17, 3.93, 6.24], [4.43, 10.36, 6.42], [3.19, 6.29, 7.15], [4.43, 2.09, 7.3], [3.18, 8.64, 7.84], [4.42, 4.5, 8.39], [3.16, 0.28, 8.44], [3.18, 2.54, 9.38], [4.56, 6.84, 9.49], [4.4, 9.42, 9.86], [3.19, 4.62, 10.58], [3.18, 0.62, 10.83], [3.16, 8.27, 11.6], [4.46, 2.53, 11.61], [4.41, 6.15, 12.04], [4.44, 10.22, 12.58], [3.18, 4.1, 13.08], [3.18, 1.52, 13.58], [4.45, 8.0, 13.68], [4.43, 5.7, 14.49], [3.16, 9.92, 14.68], [4.43, 3.29, 15.1], [3.17, 7.47, 15.74], [4.43, 0.98, 15.84], [3.18, 5.0, 16.55], [4.43, 9.33, 16.76], [3.16, 2.69, 17.26], [4.43, 6.78, 17.76], [3.16, 0.38, 17.97], [4.43, 4.4, 18.69], [3.16, 8.63, 18.77], [4.43, 2.11, 19.42], [3.16, 6.2, 19.84], [4.42, 10.4, 19.97], [4.42, 8.11, 20.85], [3.16, 3.85, 20.98], [6.95, 9.21, 2.01], [5.69, 2.74, 2.14], [5.7, 5.03, 3.01], [6.95, 0.84, 3.16], [5.69, 7.46, 3.57], [6.95, 3.26, 4.23], [5.69, 9.75, 4.28], [6.96, 5.71, 5.04], [5.69, 1.42, 5.26], [6.96, 8.02, 5.72], [5.68, 3.94, 6.26], [6.95, 10.33, 6.42], [5.7, 6.29, 7.18], [6.94, 2.1, 7.31], [5.7, 8.59, 7.88], [6.95, 4.49, 8.38], [5.66, 0.32, 8.48], [5.69, 2.51, 9.44], [6.97, 6.84, 9.52], [6.96, 9.43, 9.86], [5.71, 4.67, 10.55], [5.69, 8.18, 11.51], [6.95, 2.57, 11.59], [6.96, 6.13, 12.08], [6.98, 10.19, 12.56], [5.69, 4.12, 13.04], [5.7, 1.56, 13.63], [6.96, 8.0, 13.66], [6.96, 5.7, 14.5], [5.7, 9.91, 14.69], [6.96, 3.29, 15.08], [5.7, 7.46, 15.74], [6.96, 0.99, 15.84], [5.7, 5.01, 16.53], [6.96, 9.32, 16.76], [5.69, 2.7, 17.26], [6.96, 6.78, 17.76], [5.69, 0.38, 17.96], [6.96, 4.41, 18.69], [5.69, 8.63, 18.77], [6.96, 2.11, 19.42], [5.69, 6.2, 19.84], [6.95, 10.4, 19.97], [6.95, 8.11, 20.85], [5.69, 3.85, 20.98], [9.48, 9.21, 2.01], [8.21, 2.74, 2.14], [8.21, 5.03, 3.01], [9.48, 0.83, 3.16], [8.22, 7.46, 3.57], [9.48, 3.26, 4.22], [8.21, 9.75, 4.29], [9.47, 5.71, 5.02], [8.21, 1.42, 5.26], [9.48, 8.03, 5.72], [8.22, 3.94, 6.27], [9.47, 10.36, 6.42], [8.21, 6.29, 7.19], [9.48, 2.1, 7.29], [8.21, 8.59, 7.88], [9.51, 4.51, 8.38], [8.2, 0.32, 8.45], [8.21, 2.58, 9.39], [9.38, 6.85, 9.49], [9.5, 9.43, 9.88], [8.22, 4.71, 10.54], [8.28, 0.67, 10.86], [8.22, 8.18, 11.51], [9.49, 2.63, 11.6], [9.52, 6.14, 12.05], [9.52, 10.27, 12.52], [8.22, 4.13, 13.05], [8.22, 1.54, 13.57], [9.47, 8.03, 13.67], [9.49, 5.71, 14.49], [8.23, 9.91, 14.68], [9.48, 3.28, 15.08], [8.22, 7.47, 15.73], [9.49, 0.98, 15.83], [8.22, 5.01, 16.53], [9.48, 9.32, 16.76], [8.22, 2.7, 17.25], [9.48, 6.78, 17.75], [8.22, 0.38, 17.96], [9.48, 4.41, 18.69], [8.22, 8.63, 18.78], [9.48, 2.11, 19.42], [8.22, 6.2, 19.84], [9.48, 10.4, 19.97], [9.48, 8.11, 20.85], [8.22, 3.85, 20.98], [1.92, 6.87, 9.55]], "top_of_the_easiest_route_A": [[0.63, 7.99, 0.04], [0.63, 4.64, 0.6], [0.63, 0.58, 1.02], [1.9, 6.6, 1.58], [0.63, 1.24, 21.41], [1.9, 5.94, 21.98], [1.9, 10.0, 22.39], [1.9, 2.62, 22.96], [3.16, 7.99, 0.04], [3.16, 4.64, 0.6], [3.16, 0.58, 1.02], [4.42, 6.6, 1.58], [3.16, 1.24, 21.41], [4.42, 5.94, 21.98], [4.42, 10.0, 22.39], [4.42, 2.62, 22.96], [5.69, 7.99, 0.04], [5.69, 4.64, 0.6], [5.69, 0.58, 1.02], [6.95, 6.6, 1.58], [5.69, 1.24, 21.41], [6.95, 5.94, 21.98], [6.95, 10.0, 22.39], [6.95, 2.62, 22.96], [8.22, 7.99, 0.04], [8.22, 4.64, 0.6], [8.22, 0.58, 1.02], [9.48, 6.6, 1.58], [8.22, 1.24, 21.41], [9.48, 5.94, 21.98], [9.48, 10.0, 22.39], [9.48, 2.62, 22.96], [1.9, 9.21, 2.0], [0.63, 2.74, 2.14], [0.62, 5.03, 3.01], [1.9, 0.84, 3.16], [0.62, 7.46, 3.56], [1.9, 3.27, 4.22], [0.63, 9.76, 4.28], [1.88, 5.71, 5.0], [0.64, 1.42, 5.24], [1.88, 8.03, 5.7], [0.63, 3.93, 6.25], [1.89, 10.37, 6.4], [0.62, 6.28, 7.14], [1.9, 2.06, 7.28], [0.61, 8.62, 7.83], [1.92, 4.41, 8.34], [0.63, 0.27, 8.44], [0.64, 2.53, 9.4], [1.91, 9.51, 9.83], [0.69, 4.67, 10.59], [0.64, 0.56, 10.86], [0.66, 8.24, 11.55], [1.91, 2.56, 11.62], [2.14, 6.15, 12.16], [1.9, 10.29, 12.63], [0.66, 4.15, 13.06], [0.65, 1.57, 13.63], [1.89, 8.02, 13.7], [1.9, 5.7, 14.54], [0.63, 9.91, 14.73], [1.9, 3.29, 15.12], [0.63, 7.47, 15.75], [1.9, 0.98, 15.85], [0.63, 5.01, 16.55], [1.9, 9.31, 16.79], [0.63, 2.7, 17.26], [1.9, 6.78, 17.76], [0.64, 0.38, 17.97], [1.9, 4.41, 18.69], [0.64, 8.62, 18.8], [1.9, 2.11, 19.43], [0.64, 6.2, 19.84], [1.9, 10.4, 19.97], [1.9, 8.11, 20.86], [0.63, 3.85, 20.98], [4.42, 9.21, 2.0], [3.16, 2.74, 2.14], [3.16, 5.03, 3.01], [4.43, 0.84, 3.16], [3.16, 7.46, 3.56], [4.43, 3.27, 4.23], [3.16, 9.76, 4.28], [4.44, 5.71, 5.0], [3.16, 1.42, 5.24], [4.44, 8.03, 5.69], [3.17, 3.94, 6.26], [4.44, 10.37, 6.39], [3.17, 6.3, 7.06], [4.42, 2.1, 7.28], [3.17, 8.66, 7.75], [4.41, 4.63, 8.47], [3.17, 0.28, 8.43], [3.17, 2.54, 9.38], [4.55, 6.65, 10.53], [4.42, 9.29, 9.8], [3.22, 4.57, 10.67], [3.17, 0.59, 10.84], [3.16, 8.38, 11.63], [4.44, 2.56, 11.63], [4.44, 10.3, 12.68], [3.17, 4.07, 13.11], [3.18, 1.54, 13.64], [4.44, 7.97, 13.64], [4.42, 5.7, 14.45], [3.17, 9.88, 14.72], [4.44, 3.29, 15.11], [3.18, 7.46, 15.72], [4.43, 0.99, 15.86], [3.18, 5.01, 16.54], [4.43, 9.31, 16.79], [3.17, 2.7, 17.27], [4.43, 6.78, 17.76], [3.16, 0.38, 17.98], [4.43, 4.41, 18.68], [3.16, 8.62, 18.8], [4.43, 2.12, 19.43], [3.16, 6.2, 19.84], [4.42, 10.4, 19.97], [4.42, 8.11, 20.86], [3.16, 3.85, 20.98], [6.95, 9.21, 2.0], [5.69, 2.74, 2.15], [5.7, 5.03, 3.01], [6.95, 0.84, 3.16], [5.69, 7.46, 3.56], [6.95, 3.27, 4.24], [5.69, 9.76, 4.27], [6.96, 5.71, 5.03], [5.69, 1.42, 5.26], [6.96, 8.02, 5.7], [5.68, 3.96, 6.3], [6.96, 10.34, 6.4], [5.69, 6.31, 7.16], [6.96, 2.11, 7.3], [5.7, 8.6, 7.82], [6.95, 4.51, 8.4], [5.68, 0.31, 8.41], [5.68, 2.56, 9.37], [6.82, 6.85, 9.51], [6.97, 9.4, 9.82], [5.76, 4.58, 10.62], [5.7, 0.62, 10.85], [5.74, 8.41, 11.62], [6.98, 2.59, 11.61], [6.85, 6.19, 12.06], [6.99, 10.29, 12.65], [5.7, 4.11, 13.07], [5.7, 1.54, 13.62], [6.99, 8.02, 13.68], [6.95, 5.71, 14.48], [5.7, 9.88, 14.73], [6.97, 3.3, 15.08], [5.69, 7.46, 15.72], [6.96, 0.99, 15.84], [5.7, 5.02, 16.52], [6.96, 9.31, 16.79], [5.7, 2.71, 17.26], [6.95, 6.78, 17.76], [5.7, 0.38, 17.97], [6.96, 4.41, 18.68], [5.69, 8.62, 18.8], [6.96, 2.12, 19.42], [5.69, 6.2, 19.84], [6.95, 10.4, 19.98], [6.95, 8.11, 20.86], [5.69, 3.85, 20.98], [9.48, 9.21, 2.0], [8.22, 2.75, 2.15], [8.21, 5.03, 3.01], [9.48, 0.84, 3.16], [8.21, 7.46, 3.56], [9.48, 3.26, 4.22], [8.22, 9.76, 4.27], [9.47, 5.71, 5.02], [8.22, 1.42, 5.26], [9.47, 8.02, 5.71], [8.22, 3.95, 6.28], [9.47, 10.35, 6.39], [8.2, 6.29, 7.2], [9.49, 2.1, 7.3], [8.21, 8.59, 7.86], [9.52, 4.51, 8.4], [8.24, 0.32, 8.43], [8.22, 2.59, 9.4], [9.39, 6.86, 9.49], [9.51, 9.4, 9.84], [8.24, 4.76, 10.56], [8.26, 0.61, 10.86], [8.23, 8.18, 11.51], [9.5, 2.61, 11.61], [9.58, 6.16, 12.06], [9.49, 10.23, 12.6], [8.23, 4.18, 13.03], [8.23, 1.57, 13.62], [9.48, 8.02, 13.68], [9.49, 5.71, 14.5], [8.24, 9.9, 14.74], [9.49, 3.3, 15.08], [8.22, 7.46, 15.75], [9.49, 0.98, 15.84], [8.22, 5.02, 16.53], [9.49, 9.32, 16.8], [8.23, 2.7, 17.26], [9.48, 6.78, 17.76], [8.22, 0.38, 17.97], [9.48, 4.41, 18.7], [8.22, 8.62, 18.8], [9.48, 2.11, 19.42], [8.22, 6.2, 19.84], [9.48, 10.4, 19.97], [9.48, 8.11, 20.86], [8.22, 3.85, 20.98], [2.06, 6.85, 9.51]]}, "notes_on_the_results": {"doubts": ["For Zr as an interstitial, or on a site beside an interstitial Cu atom, at the boundary: the host can rebuild around it into a structure that is 0.35 eV lower in r²SCAN, at the relaxations' settings. That was set aside, so its forms here are only metastable, and a route through rebuilt ones might have a lower top."]}, "run_times": ["search for forms and paths on the learned potential PET-MAD, 22 runs (107 to 217 atoms): 2 to 4,413 s each on 8 vCPUs (AMD EPYC, AMD EPYC 9755).", "search for forms and paths on the learned potential PET-MAD, 2 runs (215 to 217 atoms): 5,306 to 21,356 s each on 16 vCPUs (AMD EPYC 9755).", "force constants on the learned potential PET-MAD, from which DFT's optimiser starts, 25 runs (215 to 217 atoms): 79 to 677 s each on 8 vCPUs (AMD EPYC 9755).", "r²SCAN relaxations of forms, paths and saddles in the DFT code, 28 runs (215 to 217 atoms): 12 to 515 s each on one H100.", "r²SCAN single point, with a search for lower electronic states, in the DFT code, 26 runs (108 to 217 atoms): 33 to 73 s each on one H100.", "PBEsol stresses of the perfect crystal, for its lattice, in the DFT code (1 atoms): 4 s on 16 vCPUs (AMD EPYC).", "PBEsol single point, with a search for lower electronic states, in the DFT code, 11 runs (215 to 217 atoms): 35 to 46 s each on one H100.", "RPBE stresses of the perfect crystal, for its lattice, in the DFT code (1 atoms): 5 s on 16 vCPUs (AMD EPYC).", "RPBE single point, with a search for lower electronic states, in the DFT code, 11 runs (215 to 217 atoms): 37 to 45 s each on one H100.", "r²SCAN single point, with a search for lower electronic states, in the DFT code (216 atoms): 57 s on one H200.", "PBEsol single point, with a search for lower electronic states, in the DFT code (216 atoms): 32 s on one H200.", "RPBE single point, with a search for lower electronic states, in the DFT code (216 atoms): 31 s on one H200.", "r²SCAN relaxations of forms, paths and saddles in the DFT code, 5 runs (107 to 108 atoms): 172 to 325 s each on 8 vCPUs (AMD EPYC 9755, Intel Xeon 6975P-C).", "PBEsol single point, with a search for lower electronic states, in the DFT code, 4 runs (107 to 108 atoms): 311 to 636 s each on 8 vCPUs (AMD EPYC, AMD EPYC 9755).", "RPBE single point, with a search for lower electronic states, in the DFT code, 4 runs (107 to 108 atoms): 339 to 738 s each on 8 vCPUs (AMD EPYC, AMD EPYC 9755).", "r²SCAN single point, with a search for lower electronic states, in the DFT code, 5 runs (107 to 108 atoms): 371 to 861 s each on 16 vCPUs (AMD EPYC, AMD EPYC 9755, Intel Xeon 6975P-C)."]}